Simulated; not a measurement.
{"formula": "PuH2Br6", "space_group": "C2/c", "property": "orbital make-up of the electronic states", "method": {"name": "r²SCAN+rVV10, with Löwdin's projections of the states", "program": "our DFT code", "known_error": "In our tests on 61 crystals, our DFT code and VASP agreed within 0.05 eV on a centre and 1 point on a share nine times in ten, but another choice of orbitals often changes a share by 10 to 60% of itself, and typically moves a centre by 0.1 eV, or by 0.3 for an early metal's d and 0.7 for a metal's p."}, "notes": ["Our DFT code projects the states on free atoms' orbitals, made orthogonal by Löwdin's method, and our own script averages over energy, so counts and shares are approximate.", "A shell's centre is the mean energy of the middle 80% of its filled states, over all its element's atoms, and its marks are the means around their 10% and 90% points. Its count includes its share of the bonds, so a formally empty shell has one too.", "Energies are from the valence-band top, and states are counted down to −12 eV, or −17 for Pu 6d and Br 4p. A shell may have gaps between its marks, so its centre is a mean and needn't be a level. Weight in a distant band can pull a mark far out, and the centre too.", "In reality the 5f states of Pu are much changed by spin–orbit coupling and by correlation, which are left out, so their figures are only a rough guide.", "The shares of the highest filled and the lowest empty state are means over any states that are degenerate with them. Those within 0.3 eV can differ, since a flatter band nearby can outweigh that state.", "The rest of the states lies in shells that aren't named, such as most elements' outer s, or in no orbital, as between the atoms. Most metals' empty p shells aren't projected on, so their neighbours' counts and shares take in part of that weight.", "The d shell of Pu is wide enough to take in part of the neighbours' states, so its weight in the filled states can be too high.", "These states are calculated without spin–orbit coupling, which would split Br 4p.", "The remaining notes are on the crystal's structure and ground state.", "A partly filled 5f shell has several states in r²SCAN, and a calculation can end in one that is up to 0.1 eV per atom above the lowest, with another gap and another ranking of the magnetic orders.", "r²SCAN puts the filled 5f levels of plutonium too high and the empty ones too low, so the real gap may be much wider than r²SCAN's, as it was by 1.5 to 2 eV in our tests of three dioxides.", "r²SCAN+rVV10 can choose the wrong magnetic order, or give one to a crystal that really has none."], "caution": "The crystal's structure or ground state is in some doubt; see the notes after the results.", "values": {"filled_shells": {"Pu 6d": {"electrons_per_atom": 2.3, "centre_eV": null, "lower_mark_eV": null, "upper_mark_eV": -1.0}, "Pu 5f": {"electrons_per_atom": 4.9, "centre_eV": -1.3, "lower_mark_eV": -2.1, "upper_mark_eV": -0.3}, "H 1s": {"electrons_per_atom": 0.5, "centre_eV": -4.48, "lower_mark_eV": -4.9, "upper_mark_eV": -3.7}, "Br 4p": {"electrons_per_atom": 5.2, "centre_eV": -1.41, "lower_mark_eV": -3.5, "upper_mark_eV": -0.2}}, "shares_within_0.3_eV_of_the_valence_band_top_percent": {"Br 4p": 88, "Pu 5f": 10, "Pu 6d": 1, "the rest": 1}, "shares_within_0.3_eV_of_the_conduction_band_bottom_percent": {"Pu 5f": 86, "Br 4p": 12, "Pu 6d": 1, "the rest": 1}, "shares_of_the_highest_filled_state_percent": {"Br 4p": 94, "Pu 5f": 6}, "shares_of_the_lowest_empty_state_percent": {"Pu 5f": 93, "Br 4p": 5, "Pu 6d": 1, "the rest": 1}}, "structure": {"cell": {"a": 13.103, "b": 11.801, "c": 6.747, "beta": 97.12}, "sites": [["Pu", "4e", 0, 0.1128, 0.25], ["H", "8f", 0.1214, 0.5238, -0.0411], ["Br", "8f", 0.1189, 0.0715, 0.6198], ["Br", "8f", 0.1275, 0.2605, 0.1186], ["Br", "8f", 0.1293, 0.4065, 0.6348]], "relaxed_in": "r²SCAN+rVV10", "starting_structure": "a calculated one from the Alexandria database"}, "ground_state": {"method": "r²SCAN+rVV10", "program": "our DFT code", "energy_above_hull_meV_per_atom": 36, "magnetic_order": "antiferromagnetic", "kind_of_order_is_decided_in_this_method": false}, "notes_on_the_results": {"notes": ["Part of Pu 6d lies far down, among the s bands, which pull its lower mark down to −13.9 eV, and can pull its centre too, which comes out at −4.15 eV, so neither is given as a value.", "The remaining notes are on the crystal's structure and ground state.", "The ground state's moments on plutonium are the spins alone, without the orbital moments that spin–orbit coupling brings. The real moments on plutonium, and their order, may be quite different, or they may vanish.", "The magnetic order is undecided, since the lowest states are too close to rank with confidence."]}, "run_times": {"this_property": ["Our DFT code, r²SCAN+rVV10 single point with density of states (36 atoms, 45 k-points, 225-point k-mesh for the density of states, spin-polarised): 7.7 min on 16 vCPUs (Intel Xeon)."]}}